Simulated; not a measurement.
{"formula": "C15H10Cl2O", "space_group": "P-1", "property": "point defect", "of": {"defect": "F on O's site"}, "method": {"name": "HSE06 supercell at one k-point, with the atoms held where r²SCAN+rVV10 left them after a search in PBEsol, and corrected for its size", "program": "VASP 6.6.1, with our DFT code for the band gap and the permittivities, and pydefect 0.10.1 for the correction"}, "notes": ["Charges from +1 to −1 were calculated, in a supercell of 112 atoms whose images lie 9.0 Å apart. There, at one mean-value k-point, away from Γ, VASP relaxed ten defect structures with PBEsol, and then, with r²SCAN+rVV10, the best at each charge that the defect held. A relaxation stops, often at its first step in the second functional, once it is predicted to gain under 4 meV more in the first or 8 meV in the second, and that gain is counted. One that runs out of steps may have up to 50 meV left. The size correction (after Kumagai and Oba) uses a static permittivity of 2.7 to 5.0 by axis.", "Only the nearest neighbours are listed, so longer bonds may be left out.", "The remaining notes are on the crystal's structure and ground state.", "In a crystal of molecules, the gap in r²SCAN+rVV10 was typically 35 to 45% narrower than by G₀W₀ in our tests."], "caution": "Some of these results are doubtful; see the notes after them.", "values": {"host_band_gap_eV": 2.96, "stable_charges": [1, 0], "transition_levels": [{"charges": "+1/0", "above_valence_band_eV": 1.13, "below_conduction_band_eV": 1.83}]}, "structure": {"cell": {"a": 5.83, "b": 7.149, "c": 14.552, "alpha": 102, "beta": 95.1, "gamma": 93.11}, "sites": [["C", "2i", -0.0008, 0.206, 0.4623], ["C", "2i", 0.0163, 0.0714, 0.2918], ["C", "2i", 0.0684, 0.6373, 0.3773], ["C", "2i", 0.0838, 0.0309, 0.7951], ["C", "2i", 0.1025, 0.519, 0.2084], ["C", "2i", 0.114, 0.903, 0.6309], ["C", "2i", 0.152, 0.7069, 0.4679], ["C", "2i", 0.1977, 0.5436, 0.3025], ["C", "2i", 0.2217, 0.4368, 0.1338], ["C", "2i", 0.3099, 0.1116, 0.8071], ["C", "2i", 0.3416, 0.9827, 0.642], ["C", "2i", 0.4161, 0.477, 0.3202], ["C", "2i", 0.4365, 0.0878, 0.7297], ["C", "2i", 0.4381, 0.3744, 0.1539], ["C", "2i", 0.465, 0.6089, 0.7535], ["H", "2i", 0.0666, 0.4318, 0.8063], ["H", "2i", 0.1118, 0.3432, 0.6426], ["H", "2i", 0.1476, 0.4189, 0.0614], ["H", "2i", 0.1921, 0.134, 0.3009], ["H", "2i", 0.3332, 0.7016, 0.491], ["H", "2i", 0.2988, 0.664, 0.7401], ["H", "2i", 0.3849, 0.1904, 0.8759], ["H", "2i", 0.3884, 0.8485, 0.2614], ["H", "2i", 0.445, 0.9654, 0.583], ["H", "2i", 0.4928, 0.4909, 0.3922], ["O", "2i", 0.2112, 0.222, 0.4779], ["Cl", "2i", 0.0729, 0.9393, 0.1074], ["Cl", "2i", 0.4094, 0.7295, 0.9381]], "relaxed_in": "r²SCAN+rVV10", "starting_structure": "a measured one from the Crystallography Open Database"}, "ground_state": {"method": "r²SCAN+rVV10", "program": "our DFT code", "energy_above_hull_meV_per_atom": 218, "magnetic_order": "none"}, "notes_on_the_results": {"notes": ["VASP then ran HSE06 on two of the defect's structures and on the perfect cell, with the atoms held. Those are the states that were stable in r²SCAN or might become so, and the hybrid hasn't tested any other charge. The valence-band top is the perfect cell's highest level, moved by r²SCAN's step from its k-point to the true top, and the gap of 3.0 eV is HSE06's by our DFT code.", "As the Fermi level rises through the gap, the defect's charge goes from +1 to 0. (+1/0) lies 1.13 eV above the valence-band top and 1.83 eV below the conduction-band bottom. No negative state was found to be stable in the gap.", "Counting from the valence-band top, the study from r²SCAN+rVV10's energies, in the same gap, has (+1/0) at 1.06 eV.", "At a charge of +1, it has 1 C at 1.35 Å, where O had 1 C at 1.23 Å. At a charge of 0, with one unpaired electron and 45% of the atoms' spin on three C, it has 1 C at 1.38 Å, where O had 1 C at 1.23 Å.", "At a charge of +1, HSE06 leaves a force of 0.7 eV/Å, net of any in the perfect cell, on an atom, so that state might gain up to some tenths of an eV by relaxing.", "At a charge of −1 the extra electrons spread widely from each of the search's usual starting structures that settled in PBEsol, whose conduction band lies too low. So three distorted starting structures were relaxed again at a k-point where that band lies 0.07 eV higher. None gave a settled structure with those electrons localised in the gap. A DX centre isn't ruled out.", "HSE06 often makes so wide a gap too narrow, by a few tenths of an eV or, in the widest, by over 2 eV, so levels may lie further from one edge or both than is given, and one just inside the true gap may be missed."], "on_the_method": {"known_error": "Twenty donors' levels were 0.13 eV from measured ones on average, but the eight deeper than 0.1 eV were 0.3 off and the worst 1.2."}}, "run_times": {"this_property": ["Our DFT code, r²SCAN single point, 2 runs (56 atoms): 6 s (24 k-points) and 15 s (72 k-points) on 16 vCPUs (AMD EPYC).", "Our DFT code, r²SCAN single point with band energies, 3 runs (56 atoms): from 8 s (24 k-points, bands at 22 k-points) to 24 s (24 k-points, bands at 54 k-points) on 16 vCPUs, summing to 49 s.", "Our DFT code, HSE06 single point with band energies (56 atoms, 24 k-points, bands at 2 k-points): 7.2 min on 32 vCPUs (Intel Xeon).", "Our DFT code, r²SCAN DFPT Γ-point phonons, permittivity and Born charges with their ground state (56 atoms, 32 k-points, further k-points of its own for the field's response): 6.3 min on 16 vCPUs (Intel Xeon).", "pydefect, finite-size charge corrections, 10 runs: 2 to 5 s each on 4 vCPUs (Intel Xeon), summing to 38 s.", "Its runs, timed or not, include those on the perfect crystal, and the semilocal search for the defect's structures."]}}